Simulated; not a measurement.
{"formula": "BaAl4Sb2O12", "space_group": "I4/m", "property": "surface energy and band edges", "of": {"face": "(1 0 0)", "termination": "half a plane of Ba, with 2 O at 0.38 Å beneath it as cut"}, "method": {"name": "r²SCAN on a slab, with HSE06 for the band edges that are marked so", "program": "dft", "known_error": "In our tests on ten faces, ionisation energies were on average 0.4 eV off in HSE06 and 0.8 in r²SCAN, and up to 1.1 and 1.7 too low (MgO), and seven faces' affinities 0.3 and 0.4 eV off on average, and up to 0.9 and 1.2; the surface energy is untested."}, "notes": ["The band edges are the crystal's own, and leave out the face's states in the gap.", "The cut leaves half of one plane on each side, and a face that ends in a whole plane can have very different values.", "The cut breaks 9.2 Ba–O (2.73 to 3.11 Å), 4.6 Al–O (1.86 Å) and 2.3 Sb–O (1.95 Å) bonds per nm², for the two new faces together.", "The slab is bare and stoichiometric. A learned potential (PET-OMat) chose its cut and starting positions, from which r²SCAN relaxed it, with its middle held. A reconstruction may have been missed.", "The values leave out spin–orbit coupling.", "The remaining notes are on the crystal's structure and ground state.", "The gap in r²SCAN is typically 20 to 30% too narrow, by our tests."], "structure": {"cell": {"a": 9.88, "c": 8.784}, "sites": [["Ba", "4e", 0, 0, 0.2153], ["Al", "16i", 0.1499, 0.3341, 0.1654], ["Sb", "8h", 0.1628, 0.6495, 0], ["O", "8h", 0.1495, 0.1997, 0], ["O", "8h", 0.1582, 0.4525, 0], ["O", "16i", 0.0382, 0.6688, 0.1743], ["O", "16i", 0.1564, 0.2024, 0.3315]], "relaxed_in": "r²SCAN", "starting_structure": "a calculated one from the Materials Project", "slab": {"atoms": 190, "thickness_A": 24.7, "surface_cell": {"a": 8.78, "b": 9.88, "gamma": 90.0}}}, "values": {"surface_energy_J_per_m2": 1.43, "ionisation_energy_eV": 6.54, "electron_affinity_eV": 2.16, "ionisation_energy_hse06_eV": 7.33, "electron_affinity_hse06_eV": 1.87, "gap_at_face_eV": 1.43, "filled_surface_states_above_valence_top_eV": 1.29, "empty_surface_states_below_conduction_bottom_eV": 1.67, "tensile_surface_stress_averaged_over_directions_N_per_m": 1.6, "outer_atoms_move_out_from_slab_middle_A": {"Ba": -0.28}}, "ground_state": {"method": "r²SCAN", "program": "dft", "energy_above_hull_meV_per_atom": 0, "magnetic_order": "none"}, "notes_on_the_results": {"notes": ["Another cut of this face gives 1.48 J/m²."]}, "run_times": {"this_property": ["The learned potential PET-OMat, first guess at the structure, which DFT may not use (38 atoms): 11 s on 4 vCPUs (Intel Xeon).", "The learned potential PET-OMat, screening and relaxations of candidate slabs, 4 runs: from 2.5 min (at most 128 atoms, 1 face) to 10 min (at most 200 atoms, 5 faces) on 16 vCPUs (AMD EPYC), summing to 23 min.", "r²SCAN relaxation in a fixed cell, 8 runs (4 k-points, cell with vacuum): from 29 s (76 atoms, 6 steps) to 2.1 min (190 atoms, 8 steps) on 16 vCPUs (AMD EPYC), summing to 8.3 min.", "r²SCAN single point, 12 runs (cell with vacuum): from 12 s (76 atoms, 4 k-points) to 97 s (190 atoms, 9 k-points) on 16 vCPUs (AMD EPYC), summing to 8.6 min.", "r²SCAN single point, 3 runs (38 atoms): from 35 s to 41 s (both of those: 36 k-points) on 4 vCPUs (AMD EPYC), summing to 1.9 min.", "r²SCAN single point with band energies, 4 runs (9 k-points, cell with vacuum): from 89 s (114 atoms, bands at 20 k-points) to 3.4 min (190 atoms, bands at 17 k-points) on 16 vCPUs (AMD EPYC), summing to 9.0 min.", "r²SCAN single point with band energies (38 atoms, 3×3×3 k-mesh, bands at 1 k-point): 18 s on 4 vCPUs (AMD EPYC).", "HSE06 single point (38 atoms, 3×3×3 k-mesh): 18 s on 16 vCPUs (AMD EPYC).", "HSE06 single point, 4 runs (4 k-points, cell with vacuum): from 72 s (76 atoms) to 3.9 min (114 atoms) on 16 vCPUs, summing to 11 min.", "Together these used 16 vCPU-hours.", "These runs were for 4 cuts of its faces together."]}}